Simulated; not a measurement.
{"formula": "Co3Ni2Ga3", "space_group": "Pm", "property": "plasma frequency and Fermi velocity", "method": {"name": "r²SCAN", "program": "The DFT code and BoltzTraP2 26.3.1", "known_error": "In our tests on 28 metals, its plasma frequencies missed the measured ones by 13% in the median and were mostly too high, most of all in the magnets Fe and FeSn, at 1.7 and 2.6 times the measured."}, "notes": ["BoltzTraP2 interpolated the bands from 4370 irreducible k-points. The sums over the Fermi surface are at 300 K, without spin–orbit coupling. The plasma frequency is Drude's, unscreened. All electrons are taken to have one mean free path λ, which isn't calculated. Correlations that make electrons heavier are left out.", "These are the figures of the magnetic order that is given, and can change much with that order.", "The remaining notes are on the crystal's structure and ground state.", "r²SCAN puts the magnetic metals Cr, Fe and Co too low in energy beside many of their compounds, so one that has been made can seem unstable, most of all where that element is among its competing phases.", "r²SCAN can give a metal moments that are too large, or that the real one lacks, and can choose the wrong order."], "structure": {"cell": {"a": 4.952, "b": 4.054, "c": 4.986, "beta": 109.95}, "sites": [["Co", "1a", 0, 0, 0], ["Co", "1a", 0.5041, 0, 0.0089], ["Co", "1b", 0.7472, 0.5, 0.2588], ["Ni", "1a", 0.4999, 0, 0.5067], ["Ni", "1b", 0.2334, 0.5, 0.7477], ["Ga", "1a", -0.0006, 0, 0.502], ["Ga", "1b", 0.2524, 0.5, 0.2455], ["Ga", "1b", 0.7328, 0.5, 0.764]], "relaxed_in": "r²SCAN", "starting_structure": "a calculated one from the Open Quantum Materials Database"}, "values": {"plasma_frequency_eV": 5.45, "rms_fermi_velocity_1e5_m_per_s": 5.45, "resistivity_times_mean_free_path_1e-16_ohm_m2": 11.3, "lowest_plasma_frequency_eV": 5.02, "highest_plasma_frequency_eV": 5.77, "resistivity_times_mean_free_path_along_best_axis_1e-16_ohm_m2": 9.79, "resistivity_times_mean_free_path_along_worst_axis_1e-16_ohm_m2": 14.0, "spin_polarisation_of_current_percent": 79}, "ground_state": {"method": "r²SCAN", "program": "dft", "energy_above_hull_meV_per_atom": 52, "magnetic_order": "ferromagnetic"}, "notes_on_the_results": {"notes": ["The plasma frequency is 5.77 eV along b, 5.54 at 12° from [101] and 5.02 at 12° from [10−1], with a root mean square of 5.45.", "The resistivity times λ is 9.79 × 10⁻¹⁶ Ω m² along b, 11.0 at 7° from the normal to the ab plane and 14.0 at 7° from a, with a harmonic mean of 11.3.", "The mean plasma frequency is 5.17 eV for the majority spin and 1.75 eV for the minority spin, which add in squares. In these sums the two spins have 0.16 and 0.29 states per eV and atom, with root-mean-square velocities of 8.57 and 2.19 × 10⁵ m/s. With one relaxation time, the current's spin polarisation is 79%, in favour of the majority spin."]}, "run_times": {"this_property": ["r²SCAN single point with band energies, 15 runs (8 atoms, 960 k-points, spin-polarised): from 29 s (bands at 232 k-points) to 61 s (bands at 624 k-points) on 16 vCPUs, summing to 12 min.", "BoltzTraP2, band interpolation and Boltzmann transport, 3 runs (8 atoms, 10 bands): from 27 s (232 irreducible k-points) to 34 s (1,552 irreducible k-points) on 4 vCPUs (AMD EPYC), summing to 88 s.", "BoltzTraP2, band interpolation and Boltzmann transport (8 atoms, 10 bands, 4,370 irreducible k-points): 80 s on 32 vCPUs (AMD EPYC).", "Together these used 4.1 vCPU-hours."]}}